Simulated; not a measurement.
{"formula": "Ti2TaAl", "space_group": "P4/mmm", "property": "relaxed structure and formation energy", "method": {"name": "r²SCAN", "program": "dft", "known_error": "On alloys and other crystals with few anions or none in our tests, it missed measured formation enthalpies by 0.05 eV per atom and volumes by 1.5% on average. Its competing phases and elements may have used any of our builds. Put on one zero, their energies agreed within 0.13 meV per atom in nine of ten, but about one magnetic run in fifty ended in another state."}, "notes": ["A learned potential took the relaxation's first steps, and DFT finished it. No distortion of lower symmetry was looked for, except any that an order of spins or orbitals brings, so the crystal may be unstable against one.", "The values with spin–orbit coupling rest on a further run, with no atom moved and the spins started along c. All the others leave it out.", "The hull is built from a list of measured and predicted phases of these elements, in the same method. Most of those were relaxed by a learned potential and then loosely by DFT, which in a few left the potential's cell as it was.", "In our tests the cohesive energies of 22 transition metals missed by 0.4 eV per atom on average, and a compound carries its elements' errors in proportion.", "The states at the Fermi level are averaged over about 0.1 eV.", "The formation energy is relative to ω-Ti (lower in r²SCAN than its usual form), bcc Ta and fcc Al."], "caution": "Some of these results are doubtful; see the notes after them.", "structure": {"cell": {"a": 3.293, "c": 6.267}, "sites": [["Ti", "2g", 0, 0, 0.2464], ["Ta", "1c", 0.5, 0.5, 0], ["Al", "1d", 0.5, 0.5, 0.5]], "relaxed_in": "r²SCAN", "before_relaxation": {"source": "a calculated one from the Alexandria database", "space_group": "P4/mmm", "cell": {"a": 3.301, "c": 6.247}, "sites": [["Ti", "2g", 0, 0, 0.2461], ["Ta", "1c", 0.5, 0.5, 0], ["Al", "1d", 0.5, 0.5, 0.5]]}}, "values": {"formation_energy_eV_per_atom": -0.226, "energy_above_hull_meV_per_atom": 54, "cohesive_energy_eV_per_atom": 5.45, "band_gap_eV": 0.0, "states_at_fermi_level_per_eV_per_atom": 0.81, "unenhanced_sommerfeld_coefficient_mJ_per_K2_per_mol_of_atoms": 1.92, "density_g_per_cm3": 7.42, "volume_Å3_per_atom": 16.99, "magnetic_order": "antiferromagnetic", "kind_of_order_is_decided_in_this_method": true, "net_moment_μB_per_formula_unit": 0.0, "formation_energy_with_spin_orbit_eV_per_atom": -0.228, "band_gap_with_spin_orbit_eV": 0.0, "states_at_fermi_level_with_spin_orbit_per_eV_per_atom": 0.81, "dimensions_of_bonding": 3, "is_polar": false, "nearest_neighbours_Å": {"Ti–Ta": 2.79, "Ti–Al": 2.82}, "neighbours": {"Ti": "4 Ta at 2.79 Å, 4 Al at 2.82 Å and 6 Ti (1 at 3.09, 1 at 3.18 and 4 at 3.29 Å)", "Ta": "8 Ti at 2.79 Å, 2 Al at 3.13 Å and 4 Ta at 3.29 Å", "Al": "8 Ti at 2.82 Å, 2 Ta at 3.13 Å and 4 Al at 3.29 Å"}, "lowest_mixture_of_other_formulas": [{"formula": "Ti3Al", "space_group": "P6_3/mmc", "share_of_atoms": 0.5, "formation_energy_eV_per_atom": -0.296, "structure_is_from": "the Materials Project"}, {"formula": "TiTaAl", "space_group": "P6_3/mmc", "share_of_atoms": 0.375, "formation_energy_eV_per_atom": -0.349, "structure_is_by_analogy": true}, {"formula": "Ta", "space_group": "P-42_1m", "share_of_atoms": 0.125, "formation_energy_eV_per_atom": -0.01, "lies_below_the_elements_reference": true, "structure_is_from": "the Materials Project"}], "energy_above_that_mixture_meV_per_atom": 54}, "notes_on_the_results": {"notes": ["Another structure of this formula, one built by analogy with a form of Ti₂NbAl, in space group Cmcm, lies 43 meV per atom below the crystal. That structure has a formation energy of −0.269 eV per atom and 16.7 Å³ per atom, and is listed with 8 atoms in its primitive cell. On its own mesh of k-points, that structure's gap is zero in r²SCAN.", "DFT often gives a metal weak moments that the real one lacks, so this one's may not be real."]}, "run_times": {"relaxation_and_ground_state": ["The learned potential PET-MAD, first guess at the structure, which DFT may not use (4 atoms): 13 s on 4 vCPUs (AMD EPYC).", "r²SCAN single point, 12 runs: from 6 s (4 atoms, 486 k-points, light settings) to 33 s (8 atoms, 256 k-points, spin-polarised, light settings) on 4 vCPUs (Intel Xeon), summing to 3.0 min.", "r²SCAN single point (8 atoms, 1,568 k-points, spin-polarised): 22 s on 16 vCPUs (Intel Xeon).", "r²SCAN relaxation, 2 runs (4 atoms, 512 k-points): 10 s (4 steps) and 13 s (5 steps) on 4 vCPUs (Intel Xeon).", "r²SCAN relaxation, 4 runs: from 13 s (4 atoms, 3,136 k-points, 7 steps) to 36 s (8 atoms, 1,568 k-points, spin-polarised, 4 steps) on 16 vCPUs (Intel Xeon), summing to 77 s.", "r²SCAN single point with band energies (8 atoms, 1,568 k-points, bands at 153 k-points, spin-polarised): 39 s on 16 vCPUs (Intel Xeon).", "r²SCAN single point with density of states (8 atoms, 147 k-points, 1,176-point k-mesh for the density of states, spin-polarised): 14 s on 16 vCPUs (Intel Xeon).", "r²SCAN+SOC single point with density of states (8 atoms, 147 k-points, 1,176-point k-mesh for the density of states): 27 s on 16 vCPUs (Intel Xeon).", "Together these used 62 vCPU-minutes."]}}